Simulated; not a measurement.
{"formula": "VCo3In2", "space_group": "P4/mmm", "property": "relaxed structure and formation energy", "method": {"name": "r²SCAN", "program": "dft", "known_error": "On magnetic metals in our tests, it missed measured formation enthalpies by 0.08 eV per atom and volumes by 2% on average. Its competing phases and elements may have used any of our builds. Put on one zero, their energies agreed within 0.13 meV per atom in nine of ten, but about one magnetic run in fifty ended in another state."}, "notes": ["The hull is built from a list of measured and predicted phases of these elements, in the same method. Most of those were relaxed by a learned potential and then loosely by DFT, which in a few left the potential's cell as it was.", "In our tests the cohesive energies of 22 transition metals missed by 0.4 eV per atom on average, and a compound carries its elements' errors in proportion.", "The states at the Fermi level are averaged over about 0.1 eV.", "A label such as Co1 counts that element's sites, in the structure's order.", "Our list of phases has no other structure of this formula, so none was compared.", "r²SCAN puts the magnetic metals Cr, Fe and Co too low in energy beside many of their compounds, so one that has been made can seem unstable, most of all where that element is among its competing phases. In our tests, the formation energies of CoSb, Co₂P, Zr₂Co, HfCo₂, FeGe, FeSi and Cr₃Si lay about 0.1 to 0.2 eV per atom above measured ones, but those of Pt's alloys with Cr or Fe (CrPt₃, FePt, FePt₃ and Fe₃Pt) lay about as far below.", "r²SCAN can give a metal moments that are too large, or that the real one lacks, and can choose the wrong order."], "caution": "Some of these results are doubtful; see the notes after them.", "values": {"formation_energy_eV_per_atom": 0.042, "energy_above_hull_meV_per_atom": 102, "cohesive_energy_eV_per_atom": 3.9, "band_gap_eV": 0.0, "states_at_fermi_level_per_eV_per_atom": 0.56, "unenhanced_sommerfeld_coefficient_mJ_per_K2_per_mol_of_atoms": 1.32, "density_g_per_cm3": 9.0, "volume_Å3_per_atom": 14.06, "magnetic_order": "ferrimagnetic", "kind_of_order_is_decided_in_this_method": false, "net_moment_μB_per_formula_unit": 0.21, "dimensions_of_bonding": 3, "is_polar": false, "nearest_neighbours_Å": {"V–Co": 2.49, "Co–In": 2.68}, "neighbours": {"V": "8 Co at 2.49 Å, 2 In at 3.00 Å and 4 V at 3.02 Å", "Co1": "8 In at 2.68 Å and 4 Co at 3.02 Å", "Co2": "4 V at 2.49 Å, 5 Co (1 at 2.56 and 4 at 3.02 Å) and 4 In at 2.74 Å", "In": "8 Co (4 at 2.68 and 4 at 2.74 Å), 1 V at 3.00 Å and 4 In at 3.02 Å"}, "lowest_mixture_of_other_formulas": [{"formula": "V2In5", "space_group": "P4/mbm", "share_of_atoms": 0.467, "formation_energy_eV_per_atom": -0.106, "structure_is_by_analogy": true}, {"formula": "Co", "share_of_atoms": 0.467}, {"formula": "VCo", "space_group": "Pm-3m", "share_of_atoms": 0.067, "formation_energy_eV_per_atom": -0.155, "structure_is_from": "the Materials Project"}], "energy_above_that_mixture_meV_per_atom": 102}, "structure": {"cell": {"a": 3.022, "c": 9.237}, "sites": [["V", "1a", 0, 0, 0], ["Co", "1d", 0.5, 0.5, 0.5], ["Co", "2h", 0.5, 0.5, 0.1386], ["In", "2g", 0, 0, 0.3248]], "relaxed_in": "r²SCAN", "before_relaxation": {"source": "a guess, made by putting other elements into a known structure and scaling its cell", "space_group": "P4/mmm", "cell": {"a": 2.88, "c": 9.907}, "sites": [["V", "1a", 0, 0, 0], ["Co", "1d", 0.5, 0.5, 0.5], ["Co", "2h", 0.5, 0.5, 0.1921], ["In", "2g", 0, 0, 0.3434]]}}, "notes_on_the_results": {"notes": ["DFT reaches this structure both by itself and after a learned potential has taken the relaxation's first steps. No distortion of lower symmetry was looked for, except any that an order of spins or orbitals brings, so the crystal may be unstable against one.", "Another order lies about as low in the rougher runs, and the net moment is small, so the kind of order isn't decided.", "The crystal's relaxation moved far from the starting structure.", "The formation energy is relative to bcc V, ferromagnetic fcc Co (lower in r²SCAN than its usual form) and tetragonal In."]}, "run_times": {"relaxation_and_ground_state": ["The learned potential PET-OMat, first guess at the structure, which DFT may not use (6 atoms): 9 s on 4 vCPUs (AMD EPYC).", "r²SCAN single point, 18 runs: from 8 s (6 atoms, 486 k-points, light settings) to 27 s (12 atoms, 324 k-points, spin-polarised, light settings) on 4 vCPUs (AMD EPYC), summing to 5.5 min.", "r²SCAN single point, 8 runs (12 atoms, spin-polarised): from 12 s (512 k-points) to 22 s (528 k-points) on 16 vCPUs (AMD EPYC), summing to 2.3 min.", "r²SCAN relaxation, 8 runs (spin-polarised): from 10 s (6 atoms, 486 k-points, 6 steps) to 41 s (12 atoms, 242 k-points, 7 steps) on 16 vCPUs (AMD EPYC), summing to 2.7 min.", "r²SCAN relaxation (6 atoms, 196 k-points, spin-polarised, 8 steps): 27 s on 4 vCPUs (AMD EPYC).", "r²SCAN single point, 4 runs (spin-polarised): from 38 s (12 atoms, 256 k-points, light settings) to 2.2 min (6 atoms, 512 k-points, light settings) on 4 vCPUs (AMD EPYC), summing to 6.2 min.", "r²SCAN single point (12 atoms, 256 k-points, spin-polarised, light settings): 86 s on 16 vCPUs (AMD EPYC).", "r²SCAN single point, with its SCF unconverged (12 atoms, 256 k-points, spin-polarised, light settings): 4.5 min on 4 vCPUs (AMD EPYC).", "r²SCAN single point with band energies (12 atoms, 512 k-points, bands at 162 k-points, spin-polarised): 43 s on 16 vCPUs (AMD EPYC).", "Together these used 3.0 vCPU-hours."]}}